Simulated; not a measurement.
{"formula": "Fe4Pt", "space_group": "I4/m", "property": "dilute substitutional solute", "of": {"solute": "Si"}, "method": {"name": "r²SCAN supercell, relaxed in a fixed cell and corrected for its strain", "program": "dft", "known_error": "In pure non-magnetic metals, plain r²SCAN missed 22 measured heats of solution by 0.13 eV on average and up to 0.5, 32 changes of volume by 0.6 Å³ and up to 3.8, with transition metals' the worst, and 18 bindings with a vacancy by 0.07 eV and up to 0.2, and all three heats at saturation were 0.3 to 0.7 eV too high; no compound was checked; no magnet was checked in this functional."}, "notes": ["One atom of Si took the place of one of Fe or Pt in a ferromagnetic supercell of 60 atoms that repeats every 9.3 Å, and the atoms were relaxed in the fixed cell. Each of two unlike sites was calculated.", "The values leave out spin–orbit coupling.", "The remaining notes are on the crystal's structure and ground state.", "r²SCAN puts the magnetic metals Cr, Fe and Co too low in energy beside many of their compounds, so one that has been made can seem unstable, most of all where that element is among its competing phases.", "r²SCAN can give a metal moments that are too large, or that the real one lacks, and can choose the wrong order."], "structure": {"cell": {"a": 6.597, "c": 2.901}, "sites": [["Fe", "8h", 0.1899, 0.3944, 0], ["Pt", "2a", 0, 0, 0]], "relaxed_in": "r²SCAN", "starting_structure": "a calculated one from the Alexandria database"}, "values": {"replaces": "Fe", "heat_of_solution_from_its_element_eV": -0.34, "chemical_potential_of_the_replaced_atom_for_that_heat_from_its_element_eV": -0.06, "heat_of_solution_at_saturation_eV": 0.69, "change_of_volume_Å3_per_solute_atom": -1.1}, "ground_state": {"method": "r²SCAN", "program": "dft", "energy_above_hull_meV_per_atom": 5, "magnetic_order": "ferromagnetic"}, "notes_on_the_results": {"notes": ["Its heat of solution on Fe is −0.34 eV, counted from Si (space group Fd-3m), so dissolving it gives off heat. That is for the growth of the host that favours the solute most, with a chemical potential, counted from the element at 0 K, of −0.06 eV for Fe, in equilibrium with solid Fe₃Pt from Alexandria and solid Fe₅Pt from Alexandria. The heat would be −0.21 eV on Pt, in the growth that favours each. At saturation the heat on Fe is 0.69 eV, with chemical potentials, counted from the elements at 0 K, of −1.04 eV for Si and −0.06 eV for Fe, in equilibrium with solid Fe₃Pt from Alexandria, solid Fe₅Pt from Alexandria and solid Pt₂Si from the Materials Project. That heat depends on how stable solid Fe₃Pt and solid Fe₅Pt really are, for which only a predicted structure was used. The higher the heat at saturation, the less dissolves.", "With the Si on Fe, relaxing moves the nearest atoms: 9 Fe by 0.01 Å inwards on average; 3 Pt by 0.01 Å inwards on average. The Si ends 0.04 Å off the site, and as nearest neighbours has 9 Fe at 2.50 to 2.89 Å and 3 Pt at 2.55 to 2.94 Å. By the cell's stress and the host's bulk modulus, each atom of Si would shrink the crystal by 1.1 Å³, or 9% of a mean atom's volume. The Si has next to no moment. It changes the crystal's net moment by −3.75 μB.", "On Pt the Si would change the volume by −4.2 Å³, and has 12 Fe at 2.55 to 2.84 Å and 2 Pt at 2.95 Å.", "No site between the atoms was calculated. Each cell was relaxed again after the Si had been pushed 0.3 Å off its place, so that no symmetry could hold it. That gained no more than 0.02 eV. A lower form may still have been missed. Zero-point motion and the entropy of vibrations are left out."]}, "run_times": {"this_property": ["Choice of a supercell: 3 s on 16 vCPUs (AMD EPYC).", "r²SCAN single point, 5 runs (spin-polarised): from 41 s (5 atoms, 2,400 k-points) to 12 min (60 atoms, 200 k-points) on 16 vCPUs, summing to 21 min.", "r²SCAN relaxation in a fixed cell, 6 runs (60 atoms, 3×3×3 k-mesh, spin-polarised): from 66 s to 6.0 min (both of those: 5 steps) on 16 vCPUs (Intel Xeon), summing to 21 min.", "Together these used 11 vCPU-hours.", "Its runs, timed or not, include those on the perfect crystal, but not any shared ones behind its elements' energies and its competing phases."]}}